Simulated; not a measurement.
{"formula": "Ra2SbCl", "space_group": "R-3m", "property": "relaxed structure and formation energy", "method": {"name": "r²SCAN+rVV10", "program": "dft", "known_error": "On compounds with a large volume per atom in our tests, it missed measured formation enthalpies by 0.06 eV per atom and volumes by 1.7% on average."}, "notes": ["A learned potential took the relaxation's first steps, and DFT finished it. No distortion of lower symmetry was looked for, except any that an order of spins or orbitals brings, so the crystal may be unstable against one.", "The values with spin–orbit coupling rest on a further run, with no atom moved. All the others leave it out.", "The hull is built from a list of measured and predicted phases of these elements, in the same method. Most of those were relaxed by a learned potential and then loosely by DFT, which in a few left the potential's cell as it was.", "The formation energy is relative to bcc Ra, rhombohedral Sb and Cl₂ molecules.", "Our list of phases has no other structure of this formula, so none was compared.", "Nearly all the compounds of Ra from which the hull is built are copies of like elements' compounds, so a missing competing phase is likelier than usual.", "Radium has no stable isotope, so this crystal is radioactive.", "The gap in r²SCAN+rVV10 is typically 20 to 30% too narrow, by our tests.", "With spin–orbit coupling a gap in r²SCAN+rVV10 is usually too narrow, so it needn't be nearer the real one than the gap without."], "values": {"formation_energy_eV_per_atom": -1.815, "energy_above_hull_meV_per_atom": 39, "cohesive_energy_eV_per_atom": 3.68, "band_gap_eV": 1.24, "gap_is_direct": false, "least_direct_gap_eV": 1.26, "density_g_per_cm3": 5.99, "volume_Å3_per_atom": 42.22, "magnetic_order": "none", "formation_energy_with_spin_orbit_eV_per_atom": -1.815, "band_gap_with_spin_orbit_eV": 1.07, "least_direct_gap_with_spin_orbit_eV": 1.18, "dimensions_of_bonding": 3, "is_polar": false, "nearest_neighbours_Å": {"Ra–Cl": 3.49, "Ra–Sb": 3.51}, "neighbours": {"Ra": "3 Cl at 3.49 Å and 3 Sb at 3.51 Å", "Sb": "6 Ra at 3.51 Å [octahedron, angles 85 to 95°]", "Cl": "6 Ra at 3.49 Å [ClRa₆ octahedron, angles 85 to 95°]"}, "lowest_mixture_of_other_formulas": [{"formula": "Ra8Sb5Cl", "space_group": "I-4", "share_of_atoms": 0.7, "formation_energy_eV_per_atom": -1.374, "structure_is_by_analogy": true}, {"formula": "RaCl2", "space_group": "Pnma", "share_of_atoms": 0.3, "formation_energy_eV_per_atom": -2.971, "structure_is_by_analogy": true}], "energy_above_that_mixture_meV_per_atom": 39}, "structure": {"cell": {"a": 5.156, "c": 22.005}, "sites": [["Ra", "6c", 0, 0, 0.2493], ["Sb", "3a", 0, 0, 0], ["Cl", "3b", 0, 0, 0.5]], "relaxed_in": "r²SCAN+rVV10", "before_relaxation": {"source": "a guess, made by putting other elements into a structure that a learned potential had relaxed, and scaling its cell", "space_group": "R-3m", "cell": {"a": 5.116, "c": 23.87}, "sites": [["Ra", "6c", 0, 0, 0.2535], ["Sb", "3a", 0, 0, 0], ["Cl", "3b", 0, 0, 0.5]]}}, "notes_on_the_results": {"notes": ["Through its 3 Cl, Ra shares edges with 3 Ra, and corners with 9 Ra (Ra–Cl–Ra 95 to 180°). That count leaves out Sb.", "The relaxed crystal is itself among the listed phases, one built by analogy with a form of Ba₂PCl.", "No moments survive from a start with parallel spins.", "The band gap is indirect, from Γ to the zone-boundary point k = (0, 0.5, 1). The least direct gap lies at the zone-boundary point k = (0, 0.5, 1). Here k is in the reciprocal axes of the conventional cell."]}, "run_times": {"relaxation_and_ground_state": ["The learned potential PET-MAD, first guess at the structure, which DFT may not use (4 atoms): 11 s on 4 vCPUs (AMD EPYC).", "r²SCAN+rVV10 single point, 2 runs (4 atoms): 15 s (49 k-points) and 37 s (64 k-points, spin-polarised) on 4 vCPUs (Intel Xeon).", "r²SCAN+rVV10 relaxation, 3 runs (4 atoms): from 59 s (49 k-points, 6 steps) to 2.8 min (64 k-points, 12 steps) on 4 vCPUs (Intel Xeon), summing to 6.0 min.", "r²SCAN+rVV10 single point with band energies, 2 runs (4 atoms, 49 k-points): 9 s (bands at 20 k-points) and 16 s (bands at 51 k-points) on 4 vCPUs.", "r²SCAN+rVV10+SOC single point with band energies (4 atoms, 49 k-points, bands at 9 k-points): 65 s on 4 vCPUs (Intel Xeon).", "r²SCAN+rVV10+SOC single point with band energies (4 atoms, 49 k-points, with a search for the band edges over many further k-points): 51 s on 16 vCPUs (Intel Xeon).", "Together these used 48 vCPU-minutes."]}}